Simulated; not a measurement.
{"formula": "Na3Bi2MnS6", "space_group": "C2/m", "property": "Bader charges", "method": {"name": "r²SCAN, with Bader's analysis of the density", "program": "our DFT code", "known_error": "In our tests on over 100 crystals, our DFT code's and VASP's mean charges of an element differed by 0.01 e in the median, and by about 0.3 e at most, in perchlorates, where our DFT code's match a calculation with all the electrons."}, "notes": ["Sites are numbered by element in the order of the structure's list, and are given only where an element's atoms differ by 0.05 e or more.", "A Bader charge is not an oxidation state: in a salt it's usually smaller, and in an alloy it also counts how the atoms share the space.", "Our own script averages the atoms' charges, and gives any maximum of the density on a bond between two like atoms of a non-metal or metalloid to those atoms.", "The values leave out spin–orbit coupling.", "The remaining notes are on the crystal's structure and ground state.", "Without spin–orbit coupling, the gap in r²SCAN of a compound of Pb, Bi or Po can be far wider than the real one, as it is in PbTe and Bi₂Te₃.", "r²SCAN can choose the wrong magnetic order, or give one to a crystal that really has none."], "caution": "The crystal's structure or ground state is in some doubt; see the notes after the results.", "values": {"mean_charges_e": {"Na": 0.86, "Bi": 1.38, "Mn": 1.38, "S": -1.12}, "charges_of_unlike_sites_e": {"S1": -1.07, "S2": -1.15}, "mean_basin_volumes_Å3": {"Na": 9.5, "Bi": 21.5, "Mn": 10.8, "S": 30.7}}, "structure": {"cell": {"a": 6.783, "b": 11.845, "c": 7.016, "beta": 108.84}, "sites": [["Na", "2a", 0, 0, 0], ["Na", "4g", 0, 0.3284, 0], ["Bi", "4h", 0, 0.1695, 0.5], ["Mn", "2d", 0, 0.5, 0.5], ["S", "4i", 0.2841, 0, 0.7128], ["S", "8j", 0.2324, 0.3454, 0.7312]], "relaxed_in": "r²SCAN", "starting_structure": "a calculated one from the Alexandria database"}, "ground_state": {"method": "r²SCAN", "program": "our DFT code", "energy_above_hull_meV_per_atom": 48, "magnetic_order": "ferromagnetic", "kind_of_order_is_decided_in_this_method": false}, "notes_on_the_results": {"notes": ["The remaining notes are on the crystal's structure and ground state.", "The magnetic order is undecided, since the lowest states are too close to rank with confidence.", "The gap depends on the order: in r²SCAN and on the same k-points, another state, with opposed spins and no net moment, has a gap that is 0.19 eV wider."]}, "run_times": {"this_property": ["Our DFT code, r²SCAN single point with Bader charges (12 atoms, 192 k-points, spin-polarised): 53 s on 16 vCPUs (Intel Xeon)."]}}